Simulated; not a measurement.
{"formula": "Cs2PbF8", "space_group": "C2/m", "property": "band gap", "method": {"name": "HSE06, without phonons or spin–orbit coupling, but for the values that name the coupling", "program": "dft"}, "notes": ["The change that spin–orbit coupling makes to the gap is from HSE06 made self-consistent with it.", "Coordinates of k are in the reciprocal axes of the conventional cell."], "values": {"band_gap_eV": 5.17, "gap_type": "direct", "valence_top_at": "zone-boundary point k = (0, 0, 0.5)", "conduction_bottom_at": "zone-boundary point k = (0, 0, 0.5)", "least_direct_gap_eV": 5.17, "band_gap_with_spin_orbit_eV": 5.12, "least_direct_gap_with_spin_orbit_eV": 5.12}, "structure": {"cell": {"a": 13.089, "b": 7.685, "c": 7.344, "beta": 122}, "sites": [["Cs", "4i", 0.2132, 0, 0.7803], ["Pb", "2a", 0, 0, 0], ["F", "4i", 0.0472, 0, 0.3185], ["F", "4i", 0.4889, 0, 0.896], ["F", "8j", 0.1309, 0.1848, 0.0608]], "relaxed_in": "r²SCAN", "starting_structure": "a calculated one from the Alexandria database"}, "ground_state": {"method": "r²SCAN", "program": "dft", "energy_above_hull_meV_per_atom": 60, "band_gap_eV": 3.13, "band_gap_with_spin_orbit_eV": 3.12, "magnetic_order": "none"}, "notes_on_the_results": {"notes": ["The conduction bands are as low at the zone-boundary point k = (1, 0, −0.5), to within 0.01 eV."], "on_the_method": {"known_error": "In our tests on ten ionic halides to which it gave 4 to 6 eV, HSE06 was 1.1 to 2.6 eV narrower than the measured band gap."}}, "run_times": {"this_property": ["HSE06 single point with band energies, 2 runs (11 atoms, 16 k-points): 11 s (bands at 4 k-points) and 16 s (bands at 2 k-points) on 16 vCPUs (Intel Xeon).", "HSE06+SOC single point with band energies (11 atoms, 16 k-points, bands at 2 k-points): 61 s on 16 vCPUs (Intel Xeon).", "Together these used 23 vCPU-minutes."]}}